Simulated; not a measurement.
{"formula": "Ta9O21(AsO4)", "space_group": "I-4", "property": "electric field gradients and quadrupole couplings", "method": {"name": "r²SCAN", "program": "dft", "known_error": "In our tests on 74 crystals, 83 quadrupole couplings of various elements lay typically 10% from the measured ones, and within 25% four times in five, though small ones can be far off."}, "notes": ["The gradients are for atoms at rest. Vzz is the tensor's principal value of largest size. A coupling is the size of eQVzz/h, for the isotope's tabulated quadrupole moment Q (Stone, IAEA, INDC(NDS)-0833, 2021). A site's number counts its element's sites in the structure's order.", "Spin–orbit coupling is left out, which can move the gradients at and beside Ta. In our tests it moved some heavy elements' by next to nothing, and Bi's in Bi₂Se₃ by over half.", "The remaining notes are on the crystal's structure and ground state.", "In a wide-gap oxide of Ti, V, Nb, Ta, Mo or W, the gap in r²SCAN is typically 0 to 15% below the measured edge of absorption, by our tests."], "caution": "Some of these results are doubtful; see the notes after them.", "structure": {"cell": {"a": 15.696, "c": 3.829}, "sites": [["Ta", "2a", 0, 0, 0], ["Ta", "8g", 0.1043, 0.22, 0.9957], ["Ta", "8g", 0.1174, 0.6752, 0.9991], ["As", "2c", 0, 0.5, 0.25], ["O", "2b", 0, 0, 0.5], ["O", "8g", 0.0106, 0.7205, 0.9954], ["O", "8g", 0.052, 0.1159, 0.9986], ["O", "8g", 0.0536, 0.427, 0.4857], ["O", "8g", 0.1133, 0.2524, 0.4947], ["O", "8g", 0.1468, 0.6579, 0.5061], ["O", "8g", 0.1758, 0.7825, 0.0113]], "relaxed_in": "r²SCAN", "starting_structure": "a guess, made by putting other elements into another crystal's structure, and relaxing or resizing it with learned potentials"}, "values": {"sites": {"Ta1": {"Vzz_1e21_V_per_m2": -35.1, "asymmetry": 0.0, "isotope": "181Ta", "quadrupole_coupling_size_MHz": 2693, "highest_NQR_line_MHz": 577}, "Ta2": {"Vzz_1e21_V_per_m2": -15.9, "asymmetry": 0.03, "isotope": "181Ta", "quadrupole_coupling_size_MHz": 1215, "highest_NQR_line_MHz": 260}, "Ta3": {"Vzz_1e21_V_per_m2": -13.6, "asymmetry": 0.07, "isotope": "181Ta", "quadrupole_coupling_size_MHz": 1039, "highest_NQR_line_MHz": 223}, "As": {"Vzz_1e21_V_per_m2": 5.1, "asymmetry": 0.0, "Vzz_axis": "along c", "isotope": "75As", "quadrupole_coupling_size_MHz": 38.4, "highest_NQR_line_MHz": 19.2}, "O1": {"Vzz_1e21_V_per_m2": -0.48, "asymmetry": 0.0, "isotope": "17O", "quadrupole_coupling_size_MHz": 0.3, "highest_NQR_line_MHz": 0.09}, "O2": {"Vzz_1e21_V_per_m2": -2.13, "asymmetry": 0.3, "isotope": "17O", "quadrupole_coupling_size_MHz": 1.32, "highest_NQR_line_MHz": 0.389}, "O3": {"Vzz_1e21_V_per_m2": -1.86, "asymmetry": 0.69, "isotope": "17O", "quadrupole_coupling_size_MHz": 1.15, "highest_NQR_line_MHz": 0.32}, "O4": {"Vzz_1e21_V_per_m2": 13.7, "asymmetry": 0.16, "isotope": "17O", "quadrupole_coupling_size_MHz": 8.45, "highest_NQR_line_MHz": 2.52}, "O5": {"Vzz_1e21_V_per_m2": -3.83, "asymmetry": 0.98, "isotope": "17O", "quadrupole_coupling_size_MHz": 2.37, "highest_NQR_line_MHz": 0.63}, "O6": {"Vzz_1e21_V_per_m2": -3.89, "asymmetry": 0.92, "isotope": "17O", "quadrupole_coupling_size_MHz": 2.41, "highest_NQR_line_MHz": 0.645}, "O7": {"Vzz_1e21_V_per_m2": 1.9, "asymmetry": 0.68, "isotope": "17O", "quadrupole_coupling_size_MHz": 1.17, "highest_NQR_line_MHz": 0.328}}}, "ground_state": {"method": "r²SCAN", "program": "dft", "energy_above_hull_meV_per_atom": 0, "magnetic_order": "none"}, "notes_on_the_results": {"notes": ["By Löwdin's projections, As's p orbital along the axis of Vzz holds 0.64 electrons, and the two across it 0.65 each on average. These counts move charge from anions to cations, so they compare only between sites with like neighbours, and to about 0.03 electron. In our tests an imbalance of under 0.2 electron followed the gradient poorly.", "Where the asymmetry is near 1, Vzz's sign and axis say little."]}, "run_times": {"this_property": ["r²SCAN single point with electric field gradients (35 atoms, 80 k-points): 16 s on 16 vCPUs (AMD EPYC).", "r²SCAN single point (35 atoms, 80 k-points): 28 s on 16 vCPUs (AMD EPYC).", "Together these used 12 vCPU-minutes."]}}